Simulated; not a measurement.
{"series": "Thermal ALD on D0₂₃-ZrAl₃(110) from ZrCp2Cl2", "what_changes": "the co-reactant", "about": "These values are gathered from the members' own records, and the series may have further members that aren't given here. A pair of members is compared in the methods that have both. The methods disagree on it if two put it in opposite orders, each by more than any stated margin, and it's otherwise too close to tell if one is within that margin. Signs are counted likewise. A percentage is null where the mean size is within the margin. Agreement between methods doesn't show that they're right.", "quantities": [{"quantity": "the width of the film's window of self-limited growth up to 400 °C, in K (25 for each temperature in it)", "methods_and_checks": ["Our own mean-field simulations of thermal ALD on one face of the film, every 25 °C from 50 to 650 °C, with rate constants from plane-wave DFT: rev-vdW-DF2's structures and vibrations, and each functional's single points. Doses are 10 Pa of the precursor for 2 s and 100 Pa of each co-reactant for 10 s. optB88-vdW is close kin to rev-vdW-DF2, and RPBE has no dispersion, which can give a molecule a false barrier to landing. The model has only the film's own surface and buries free carbon only where a quantity says so, so it can miss the decomposition that ends a real window. It assumes that by-products never return, so that an uphill cycle can run, that a dose of Si or B limits itself, and that just one layer of a compound film can react in a cycle, and mixes freely. It also assumes that H and a co-reactant's own species don't crowd the precursor's, though in DFT's layers they do. Many windows rest on that, so a note gives rev-vdW-DF2's value with shared crowding where it differs. Each cycle has its own list of steps, whose choice can change a carbon-bearing precursor's growth hundreds of times, and decide whether there is any. A full layer can jam, since a step's products need their whole size in it, which can give a false lack of growth. Growth can be very sensitive to those sizes: making one residue 7% smaller cut one cycle's a hundredfold, and giving fragments that differ only in H their own sizes, in place of one, moved some onsets by over 200 K, in several functionals alike. Growth counts as the film's where it's near its composition, the precursor doesn't go on depositing with its residues, and no one foreign solid stays favoured, with over one atom a nm² of its foreign elements on the face, through all the doses (in unlimited growth, the precursor's) of the last cycle, or of most of the last ones where they swing. One usually is after some dose, so a real film may be impure. Growth doesn't count as self-limited where a longer dose of the precursor, or of a co-reactant with Al or Zn, was found to raise the deposit steeply, to several layers. All four functionals put every checked deposition from a halide, a carbonyl or RuO4 too far uphill, by about half of its enthalpy's mean size, so a lack of growth, or etching, may be false even where they agree. This model missed our pass mark against published processes (70% of each outcome right, and temperatures within 50 K, better than guessing their median and 75% in order). So did an earlier version, whose cases guided its changes. It ran at its own doses, on flat faces, and is fitted to no case, but wasn't built blind to any. Growth counted, self-limited or not, at any temperature that the paper tried, unless one foreign solid stayed favoured. The figures are rev-vdW-DF2's. Its new cases are too few for a pass. Of 6 processes that grew the metal, it grew it in 3, but all of those are just old cases with one more dose. In 6 that grew an oxide or a nitride, it grew no metal, but nothing else either. For 7 precursors, its temperatures of decomposition were a mean 219 K from the published ones (42% of the absolute temperature; +162 K with its sign), or 120 K (23%; +40 K) if their carbon can become graphite, against 85 K for guessing their median. Many of the published ones are only upper bounds, and one is disputed. On the old cases, which are no test of the changes, it grew the metal in 19 of the 24 that did (RPBE in 4, and rev-vdW-DF2 in 2 if every adsorbate crowds every other), and wrongly in 3 of the 11 that didn't. It was off by 78 K (16%; +58 K) in 18 lowest reported temperatures of growth, against 47 K for guessing, and by 267 K (50%; +255 K) in 8 of decomposition, or 126 K (24%; +37 K) with graphite, against 86 K. Temperatures outside 50 to 650 °C count as those ends, and without graphite 9 of the 15 precursors didn't decompose below 650 °C. Most of the processes that grew the metal burn the ligands of Ru, Rh or Ir, and none confirms the model's growth from a chloride, or of a silicide or an aluminide. The model also missed our pass mark on published processes for Co, Cu, Ni, Pt, W and four nitrides, with no silicide or aluminide among them. They were listed beforehand, but the model was then changed after runs on closely related cycles, and a few weren't calculated. In rev-vdW-DF2 it grew the metal in 13 of 15 that did (7 if every adsorbate crowds every other, and 4 in RPBE), though two of those were only a Cu precursor's own decomposition. The count stayed at 13 until more of nitrogen's steps were added, which made it 14, but that came after these results had been seen, so the gain is no test. It grew the metal in just 2 of 12 more that had been set aside as poorer tests. It grew a conducting nitride in 2 of 10 that did, and only from 450 °C. Of 28 that gave an oxide, another nitride or nothing, it wrongly grew the conductor in 11 (4 with that crowding), and nothing in 14. With O₂ or O₃ as the only co-reactant, all 12 processes of Co, Cu, Ni and W really gave oxides, but it gave the metal in 7. It was off by a mean 122 K (23% of the absolute temperature; +89 K with its sign) in 11 lowest reported temperatures of growth, most of all on the nitrides, against 79 K for guessing their median. In 11 temperatures of decomposition, many only bounds and none on Cu or Ni, it was off by 264 K (51%; +264 K), or 135 K (26%; +84 K) with graphite, against 66 K. Those figures count as 650 °C the 2 that didn't grow below that, and the 7 that didn't decompose (1 with graphite)."], "members": [{"member": "Al(C2H5)3", "note": "The precursor's carbon has no sink in the model's main runs, so any that stays shuts the face, and limits the growth by assumption. A lack of deposition by the precursor alone, or a window's upper end, is therefore no sign that it's stable. In the other limit, if its carbon can also become graphite with no barrier, which may be too easy, the precursor alone first goes on depositing at 375 °C in rev-vdW-DF2. Only bare C atoms and chains become graphite, so any other fragments can jam the face, and delay that by over 100 K.", "rev-vdW-DF2": 0.0, "r²SCAN+rVV10": 0.0, "optB88-vdW": 0.0, "RPBE": 0.0}, {"member": "Al(CH3)2Cl and then H2", "note": "The precursor's carbon has no sink in the model's main runs, so any that stays shuts the face, and limits the growth by assumption. A lack of deposition by the precursor alone, or a window's upper end, is therefore no sign that it's stable. In the other limit, if its carbon can also become graphite with no barrier, which may be too easy, the precursor alone first goes on depositing at 375 °C in rev-vdW-DF2. Only bare C atoms and chains become graphite, so any other fragments can jam the face, and delay that by over 100 K. Up to 400 °C the film is etched as ZrCl4 in only some functionals (275 to 325 and 375 to 400 °C in optB88-vdW), so that may be their error.", "rev-vdW-DF2": 0.0, "r²SCAN+rVV10": 0.0, "optB88-vdW": 0.0, "RPBE": 0.0}, {"member": "Al(CH3)3", "note": "The precursor's carbon has no sink in the model's main runs, so any that stays shuts the face, and limits the growth by assumption. A lack of deposition by the precursor alone, or a window's upper end, is therefore no sign that it's stable. In the other limit, if its carbon can also become graphite with no barrier, which may be too easy, the precursor alone first goes on depositing at 375 °C in rev-vdW-DF2. Only bare C atoms and chains become graphite, so any other fragments can jam the face, and delay that by over 100 K.", "rev-vdW-DF2": 0.0, "r²SCAN+rVV10": 0.0, "optB88-vdW": 0.0, "RPBE": 0.0}, {"member": "Al(CH3)3 and then H2", "note": "The precursor's carbon has no sink in the model's main runs, so any that stays shuts the face, and limits the growth by assumption. A lack of deposition by the precursor alone, or a window's upper end, is therefore no sign that it's stable. In the other limit, if its carbon can also become graphite with no barrier, which may be too easy, the precursor alone first goes on depositing at 375 °C in rev-vdW-DF2. Only bare C atoms and chains become graphite, so any other fragments can jam the face, and delay that by over 100 K.", "rev-vdW-DF2": 0.0, "r²SCAN+rVV10": 0.0, "optB88-vdW": 0.0, "RPBE": 0.0}, {"member": "Al(CH3CH(CH2)CH3)3", "note": "The precursor's carbon has no sink in the model's main runs, so any that stays shuts the face, and limits the growth by assumption. A lack of deposition by the precursor alone, or a window's upper end, is therefore no sign that it's stable. In the other limit, if its carbon can also become graphite with no barrier, which may be too easy, the precursor alone first goes on depositing at 375 °C in rev-vdW-DF2. Only bare C atoms and chains become graphite, so any other fragments can jam the face, and delay that by over 100 K.", "rev-vdW-DF2": 0.0, "r²SCAN+rVV10": 0.0, "optB88-vdW": 0.0, "RPBE": 0.0}, {"member": "Al(N(CH3)2)3 and then H2", "note": "The precursor's carbon has no sink in the model's main runs, so any that stays shuts the face, and limits the growth by assumption. A lack of deposition by the precursor alone, or a window's upper end, is therefore no sign that it's stable. In the other limit, if its carbon can also become graphite with no barrier, which may be too easy, the precursor alone first goes on depositing at 375 °C in rev-vdW-DF2. Only bare C atoms and chains become graphite, so any other fragments can jam the face, and delay that by over 100 K. Near or below the simulated amounts of N*, DFT's layers rebuild the face or react, so their saturation is unsure, and a real face may go on reacting.", "rev-vdW-DF2": 0.0, "r²SCAN+rVV10": 0.0, "optB88-vdW": 0.0, "RPBE": 0.0}, {"member": "AlCl3 and then H2", "note": "The precursor's carbon has no sink in the model's main runs, so any that stays shuts the face, and limits the growth by assumption. A lack of deposition by the precursor alone, or a window's upper end, is therefore no sign that it's stable. In the other limit, if its carbon can also become graphite with no barrier, which may be too easy, the precursor alone first goes on depositing at 375 °C in rev-vdW-DF2. Only bare C atoms and chains become graphite, so any other fragments can jam the face, and delay that by over 100 K. In rev-vdW-DF2 at 350 to 400 °C a dose converts or removes nearly all of the main solid in the one layer within reach, so with a deeper reach it might go on.", "rev-vdW-DF2": 0.0, "r²SCAN+rVV10": 0.0, "optB88-vdW": 0.0, "RPBE": 0.0}, {"member": "AlH3(N(CH3)3)", "note": "The precursor's carbon has no sink in the model's main runs, so any that stays shuts the face, and limits the growth by assumption. A lack of deposition by the precursor alone, or a window's upper end, is therefore no sign that it's stable. In the other limit, if its carbon can also become graphite with no barrier, which may be too easy, the precursor alone first goes on depositing at 375 °C in rev-vdW-DF2. Only bare C atoms and chains become graphite, so any other fragments can jam the face, and delay that by over 100 K.", "rev-vdW-DF2": 0.0, "r²SCAN+rVV10": 0.0, "optB88-vdW": 0.0, "RPBE": 0.0}, {"member": "AlI3 and then H2", "note": "The precursor's carbon has no sink in the model's main runs, so any that stays shuts the face, and limits the growth by assumption. A lack of deposition by the precursor alone, or a window's upper end, is therefore no sign that it's stable. In the other limit, if its carbon can also become graphite with no barrier, which may be too easy, the precursor alone first goes on depositing at 375 °C in rev-vdW-DF2. Only bare C atoms and chains become graphite, so any other fragments can jam the face, and delay that by over 100 K. In rev-vdW-DF2 at 350 to 400 °C a dose converts or removes nearly all of the main solid in the one layer within reach, so with a deeper reach it might go on. Near or below the simulated amounts of I*, DFT's layers rebuild the face or react, so their saturation is unsure, and a real face may go on reacting.", "rev-vdW-DF2": 0.0, "r²SCAN+rVV10": 0.0, "optB88-vdW": 0.0, "RPBE": 0.0}], "agreement": {"margin": 25.0, "all methods but RPBE": {"on_each_member's_sign": {"agree": 0, "disagree": 0, "too_close_to_tell": 9}, "on_each_pair's_order": {"agree": 0, "disagree": 0, "too_close_to_tell": 36}}, "all methods": {"on_each_member's_sign": {"agree": 0, "disagree": 0, "too_close_to_tell": 9}, "on_each_pair's_order": {"agree": 0, "disagree": 0, "too_close_to_tell": 36}}, "r²SCAN+rVV10 against rev-vdW-DF2": {"on_each_member's_sign": {"agree": 0, "disagree": 0, "too_close_to_tell": 9}, "on_each_pair's_order": {"agree": 0, "disagree": 0, "too_close_to_tell": 36}, "mean_difference": 0.0, "mean_absolute_difference_as_percent_of_the_mean_size": null, "mean_absolute_difference_in_changes_between_members_as_percent_of_their_mean_size": null}, "optB88-vdW against rev-vdW-DF2": {"on_each_member's_sign": {"agree": 0, "disagree": 0, "too_close_to_tell": 9}, "on_each_pair's_order": {"agree": 0, "disagree": 0, "too_close_to_tell": 36}, "mean_difference": 0.0, "mean_absolute_difference_as_percent_of_the_mean_size": null, "mean_absolute_difference_in_changes_between_members_as_percent_of_their_mean_size": null}, "RPBE against rev-vdW-DF2": {"on_each_member's_sign": {"agree": 0, "disagree": 0, "too_close_to_tell": 9}, "on_each_pair's_order": {"agree": 0, "disagree": 0, "too_close_to_tell": 36}, "mean_difference": 0.0, "mean_absolute_difference_as_percent_of_the_mean_size": null, "mean_absolute_difference_in_changes_between_members_as_percent_of_their_mean_size": null}}}]}